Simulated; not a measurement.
{"formula": "Cs2LiLuBi2", "space_group": "Ibam", "property": "spin–orbit splittings at the band edges", "method": {"name": "r²SCAN with spin–orbit coupling", "program": "dft", "known_error": "In our tests on 11 semiconductors with no atom heavier than tellurium, r²SCAN's split-off energies were typically 5% under the measured ones (in Carrier and Wei, arXiv:cond-mat/0403409), while its gaps are usually too narrow, and its spin splittings have had only one test against measurement (Sakano et al., arXiv:1205.3005)."}, "notes": ["The bands, and so the gap, were made self-consistent with spin–orbit coupling, with no atom moved.", "The crystal has an inversion, which with time reversal keeps every level twofold, so no band's spins are split.", "Coordinates of k are in the reciprocal axes of the conventional cell.", "The remaining notes are on the crystal's structure and ground state.", "Without spin–orbit coupling, the gap in r²SCAN+rVV10 of a compound of Pb, Bi or Po can be far wider than the real one, as it is in PbTe and Bi₂Te₃.", "With spin–orbit coupling a gap in r²SCAN+rVV10 is usually too narrow, so it needn't be nearer the real one than the gap without."], "values": {"r²SCAN_gap_without_the_coupling_eV": 1.35, "r²SCAN_gap_with_the_coupling_eV": 1.17, "valence_top_at": "near k = (0.5, 0, 0)", "conduction_bottom_at": "Γ", "valence_spin_splitting_meV": 0, "valence_spin_splitting_coefficient_α_eV_Å": 0, "conduction_spin_splitting_meV": 0, "conduction_spin_splitting_coefficient_α_eV_Å": 0}, "structure": {"cell": {"a": 7.35, "b": 17.489, "c": 7.389}, "sites": [["Cs", "8j", 0.2232, 0.1791, 0], ["Li", "4a", 0, 0, 0.25], ["Lu", "4b", 0.5, 0, 0.25], ["Bi", "8j", 0.2438, 0.4094, 0]], "relaxed_in": "r²SCAN+rVV10", "starting_structure": "a guess, made by putting other elements into another crystal's structure, and relaxing or resizing it with learned potentials"}, "ground_state": {"method": "r²SCAN+rVV10", "program": "dft", "energy_above_hull_meV_per_atom": 0, "magnetic_order": "none"}, "notes_on_the_results": {"notes": ["Without the coupling, neither edge is a threefold level that lies clear of the other bands, so no split-off energy is given."]}, "run_times": {"this_property": ["r²SCAN single point, 2 runs (12 atoms): 13 s (3×3×3 k-mesh) and 21 s (75 k-points) on 4 vCPUs (Intel Xeon).", "r²SCAN single point with band energies (12 atoms, 3×3×3 k-mesh, bands at 45 k-points): 20 s on 16 vCPUs (Intel Xeon).", "r²SCAN single point with band energies, 2 runs (12 atoms, 3×3×3 k-mesh): 18 s (bands at 13 k-points) and 27 s (bands at 27 k-points) on 4 vCPUs (Intel Xeon).", "r²SCAN+SOC single point with band energies (12 atoms, 3×3×3 k-mesh, with a search for the band edges over many further k-points): 34 s on 16 vCPUs (Intel Xeon).", "Together these used 20 vCPU-minutes."]}}